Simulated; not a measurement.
{"formula": "NdZnTl", "space_group": "P6_3/mmc", "property": "Bader charges", "method": {"name": "r²SCAN, with Bader's analysis of the density", "program": "our DFT code", "known_error": "In our tests on ten compounds of lanthanides with 4f in the core, our DFT code's charge on the lanthanide was 0.03 to 0.08 e higher than VASP's, and no other element's differed by more."}, "notes": ["A Bader charge is not an oxidation state: in a salt it's usually smaller, and in an alloy it also counts how the atoms share the space.", "Our own script averages the atoms' charges, and gives any maximum of the density on a bond between two like atoms of a non-metal or metalloid to those atoms.", "Electrons between the atoms, as in an electride, count as an atom's unless the density has a maximum there.", "The values leave out spin–orbit coupling.", "The remaining notes are on the crystal's structure and ground state.", "A real form can lie above another if it is made at high pressure or temperature. DFT can also misrank two forms, as r²SCAN puts rutile above anatase, and hcp Co above bcc.", "Nd is calculated as trivalent, with its 4f electrons held in the core, so their moment and levels are left out. Its PAW file is pslibrary's, regenerated with an added f projector that was set by agreement with VASP.", "The ground state's values with spin–orbit coupling are our DFT code's without it, plus the changes that VASP finds in r²SCAN, since our DFT code can't add it with our PAW files that hold 4f electrons in the core."], "values": {"mean_charges_e": {"Nd": 1.43, "Zn": -0.27, "Tl": -1.16}, "mean_basin_volumes_Å3": {"Nd": 22.3, "Zn": 20.1, "Tl": 31.7}}, "structure": {"cell": {"a": 4.698, "c": 7.753}, "sites": [["Nd", "2a", 0, 0, 0], ["Zn", "2c", "1/3", "2/3", 0.25], ["Tl", "2d", "1/3", "2/3", 0.75]], "relaxed_in": "r²SCAN", "starting_structure": "a calculated one from the Materials Project"}, "ground_state": {"method": "r²SCAN", "program": "our DFT code", "energy_above_hull_meV_per_atom": 43, "magnetic_order_without_4f_moments": "none"}, "notes_on_the_results": {"notes": ["The remaining notes are on the crystal's structure and ground state.", "The crystal lies 43 meV per atom above another structure of this formula, one from OQMD in space group P6_3mc."]}, "run_times": {"this_property": ["Our DFT code, r²SCAN single point with Bader charges (6 atoms, 847 k-points): 18 s on 4 vCPUs (AMD EPYC)."]}}